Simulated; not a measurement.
{"formula": "C24H18BrCo2KO8", "space_group": "P-1", "property": "band gap under pressure", "method": {"name": "r²SCAN+rVV10, from cells of slightly less and more volume with the shape and atoms relaxed, at 0 K", "program": "dft", "known_error": "In our tests of r²SCAN on nine mostly stiff crystals without moments, the gap's dE/d ln V was on average 1.0 eV from the measured one and its dE/dP 7 meV per GPa, though a soft crystal's error per GPa can be many times that."}, "notes": ["Its molecules, chains or layers are only weakly bound to one another, so the modulus, and any slope per GPa, is rough.", "The remaining notes are on the crystal's structure and ground state.", "The gap in r²SCAN+rVV10 is typically 20 to 30% too narrow, by our tests."], "structure": {"cell": {"a": 5.896, "b": 7.876, "c": 12.57, "alpha": 77.85, "beta": 80.49, "gamma": 73.7}, "sites": [["K", "1a", 0, 0, 0], ["Co", "2i", 0.177, 0.2967, 0.2863], ["H", "2i", 0.0326, 0.9753, 0.7245], ["H", "2i", 0.0965, 0.6016, 0.8876], ["H", "2i", 0.1503, 0.6171, 0.3513], ["H", "2i", 0.1779, 0.7831, 0.5562], ["H", "2i", 0.2101, 0.2654, 0.5056], ["H", "2i", 0.2377, 0.4306, 0.7109], ["H", "2i", 0.409, 0.8884, 0.6221], ["H", "2i", 0.4561, 0.1884, 0.9264], ["H", "2i", 0.4716, 0.5219, 0.7822], ["C", "2i", 0.0029, 0.1594, 0.4109], ["C", "2i", 0.0142, 0.4442, 0.1549], ["C", "2i", 0.0608, 0.4642, 0.7539], ["C", "2i", 0.0795, 0.0623, 0.322], ["C", "2i", 0.1436, 0.562, 0.2804], ["C", "2i", 0.2075, 0.187, 0.4449], ["C", "2i", 0.2671, 0.4145, 0.1328], ["C", "2i", 0.3331, 0.0298, 0.301], ["C", "2i", 0.3458, 0.4869, 0.2109], ["C", "2i", 0.4105, 0.1075, 0.3769], ["C", "2i", 0.4293, 0.3159, 0.05], ["C", "2i", 0.508, 0.0552, 0.7896], ["O", "2i", 0.2922, 0.0655, 0.7985], ["O", "2i", 0.3232, 0.2566, 0.9884], ["O", "2i", 0.3547, 0.7036, 0.9564], ["O", "2i", 0.3866, 0.8897, 0.1482], ["Br", "1h", 0.5, 0.5, 0.5]], "relaxed_in": "r²SCAN+rVV10", "starting_structure": "a measured one from the Crystallography Open Database"}, "values": {"gap_slope_with_pressure_meV_per_GPa": 85.9, "gap_slope_with_log_volume_eV": -1.47, "least_direct_gap_slope_with_log_volume_eV": -1.47, "hydrostatic_bulk_modulus_GPa": 17.1}, "ground_state": {"method": "r²SCAN+rVV10", "program": "dft", "energy_above_hull_meV_per_atom": 212, "band_gap_eV": 2.14, "magnetic_order": "none"}, "notes_on_the_results": {"notes": ["With 2% less and more volume (steps of 0.02 in ln V), and the shape and atoms relaxed, the pressure changes by +0.37 and −0.31 GPa, which is a bulk modulus of 17.1 GPa. Each 1% of volume changes a by 0.22%, b by 0.37% and c by 0.43%, and the angles too.", "The r²SCAN+rVV10 gap changes by +29 meV when squeezed and by −30 meV when stretched, so dE/d ln V is −1.47 eV and dE/dP is 85.9 meV per GPa.", "The gap stays direct, so the least direct gap has nearly the same slope."]}, "run_times": {"this_property": ["r²SCAN+rVV10 relaxation in a fixed cell, 11 runs (54 atoms, 96 k-points): from 59 s (1 step) to 3.5 min (10 steps) on 16 vCPUs, summing to 25 min.", "r²SCAN+rVV10 single point with band energies, 3 runs (54 atoms, bands at 60 k-points): from 18 s to 39 s (both of those: 18 k-points) on 16 vCPUs, summing to 90 s.", "Together these used 7.1 vCPU-hours."]}}